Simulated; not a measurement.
{"material": "CdPSe₃ on In₂Se₃-tet", "family": "stacked monolayers of unlike semiconductors", "design": {"first": "In2Se3-tet", "second": "CdPSe3"}, "what": "The band offsets of one monolayer on another. The barrier for an electron is the second sheet's conduction edge less the first's, and for a hole the first's valence edge less the second's. Where a sheet's two faces are of different elements, the one named last faces the other sheet. A polar sheet's free structure may be given either way up. No sheet's stability was tested. Structures are Cartesian, in Å.", "method": "Each free sheet is relaxed in r²SCAN+rVV10 within its structure type, after a rough relaxation in PBEsol. Its band edges against the vacuum are HSE06's, with r²SCAN's shift by spin–orbit coupling. A slightly strained common cell, relaxed in r²SCAN+rVV10, adds the dipole that joining makes. It stands for a twisted or incommensurate stack, on which the spacing and binding depend. The sheets' mixing of states and screening of each other are left out, as are excitons, and an alloy is one ordered cell. All is in VASP, without spin polarisation.", "check_against_measurements": {"summary": "No barrier for electrons was scored against a measurement in this family. Five between dichalcogenides of Mo, W or Pt were missed by 0.07 eV on average (Baranowski 2017, Li 2021, Catanzaro 2023, Zhao 2024, Zhang 2025). The one that was found for another sheet, from MoS₂ into BN, is converted from two measurements for holes that disagree (Xing 2020, Huberich 2026), and the calculation is 1.3 eV under their mean. The barrier for holes failed its check, mostly through doubtful measurements that it missed by up to 2.8 eV, as from WSe₂ into SnS₂ (Zribi 2019). It was 0.4 to 0.5 eV too small into BN from three dichalcogenides (Ulstrup 2019, Sushko 2020, Magorrian 2022), and 0.4 too large from MoSe₂ into PbI₂ (Xiao 2020). From WS₂ into GaS it is 0.97 eV, against 0.58 for stoichiometric GaS and 0.92 for a sulphur-poor film (Lu 2021). The least change below is a guess from those misses. No binding energy was checked.", "properties": {"barrier for electrons": {"bar": "unchecked", "least_change_taken_as_resolved": "0.6 eV"}}, "failed": {"barrier for holes": "an error in a change of 1.12 eV, against a bar of 0.35 and 1.07 for predicting no change, mostly through three doubtful measurements among nine"}}, "caution": "Some of these results are doubtful; see the notes after them.", "first": {"name": "In2Se3-tet", "formula": "In2Se3", "structure_type": "the polar α form, whose octahedral In is nearer the other sheet for oct, and whose tetrahedral In for tet", "edges_against_the_facing_vacuum_eV": {"r2SCAN": {"valence": -5.31, "conduction": -4.104}, "HSE06": {"valence": -5.556, "conduction": -3.999}, "HSE06_with_spin_orbit_shift": {"valence": -5.501, "conduction": -3.997}}, "edges_in_this_cell's_zone": ["Γ", "Γ"], "gap_eV": 1.504, "least_direct_gap_eV": 1.504, "vacuum_rise_from_far_to_facing_side_eV": -1.433, "before_relaxing": {"symbols": ["Se", "In", "Se", "In", "Se"], "cell": [[4.0348, 0.0, 0.0], [-2.0174, 3.494239, 0.0], [0.0, 0.0, 20.217328]], "positions": [[0.0, 0.0, 7.0], [0.0, 2.329493, 8.199109], [0.0, 2.329493, 10.819109], [2.0174, 1.164746, 12.018218], [0.0, 0.0, 13.217328]]}, "relaxed": {"symbols": ["Se", "In", "Se", "In", "Se"], "cell": [[4.032916, 0.0, 0.0], [-2.016458, 3.492607, 0.0], [0.0, 0.0, 20.744168]], "positions": [[0.0, 0.0, 7.0], [-0.0, 2.328405, 8.237844], [-0.0, 2.328405, 10.748834], [2.016458, 1.164202, 12.42927], [0.0, 0.0, 13.744168]]}}, "second": {"name": "CdPSe3", "formula": "CdPSe3", "structure_type": "a honeycomb of cations around pairs of P, like FePS₃", "edges_against_the_facing_vacuum_eV": {"r2SCAN": {"valence": -5.884, "conduction": -4.01}, "HSE06": {"valence": -6.225, "conduction": -3.851}, "HSE06_with_spin_orbit_shift": {"valence": -6.217, "conduction": -3.848}}, "edges_in_this_cell's_zone": ["K", "Γ"], "gap_eV": 2.368, "least_direct_gap_eV": 2.608, "vacuum_rise_from_far_to_facing_side_eV": 0.0, "before_relaxing": {"symbols": ["Cd", "Cd", "Se", "Se", "Se", "Se", "Se", "Se", "P", "P"], "cell": [[6.65399, 0.0, 0.0], [-3.326995, 5.762524, 0.0], [0.0, 0.0, 17.541777]], "positions": [[0.0, 0.0, 8.876897], [3.326995, 1.920841, 8.66488], [-1.003358, 1.968342, 7.0], [1.120682, 2.036079, 10.541777], [-1.120682, 5.647286, 7.0], [-2.124039, 3.773946, 10.541777], [1.003358, 5.715023, 10.541777], [2.124039, 3.90942, 7.0], [0.0, 3.841683, 7.637101], [0.0, 3.841683, 9.904676]]}, "relaxed": {"symbols": ["Cd", "Cd", "Se", "Se", "Se", "Se", "Se", "Se", "P", "P"], "cell": [[6.523914, 1e-06, 0.0], [-3.261958, 5.649875, 0.0], [0.0, 0.0, 17.546954]], "positions": [[0.0, 0.0, 8.832811], [3.261957, 1.883292, 8.714143], [-1.013118, 1.935481, 7.0], [1.079222, 1.973647, 10.546954], [-1.079223, 5.559521, 7.0], [-2.09234, 3.728418, 10.546954], [1.013117, 5.597686, 10.546954], [2.09234, 3.804749, 7.0], [-0.0, 3.766584, 7.644017], [-0.0, 3.766584, 9.902937]]}}, "alignment": "type I, with both carriers lowest in In₂Se₃-tet", "barriers_from_first_into_second_eV": {"electron": 0.131, "hole": 0.733}, "stack": {"principal_strains": [[-0.009, -0.009], [0.0093, 0.0093]], "spacing_A": 3.529, "rigid_binding_meV_per_A2": 12.0, "rise_of_second_sheet_by_the_dipole_eV": -0.018, "before_relaxing": {"symbols": ["Se", "In", "Se", "In", "Se", "Se", "In", "Se", "In", "Se", "Se", "In", "Se", "In", "Se", "Se", "In", "Se", "In", "Se", "Se", "In", "Se", "In", "Se", "Se", "In", "Se", "In", "Se", "Se", "In", "Se", "In", "Se", "Se", "In", "Se", "In", "Se", "Se", "In", "Se", "In", "Se", "Se", "In", "Se", "In", "Se", "Se", "In", "Se", "In", "Se", "Se", "In", "Se", "In", "Se", "Se", "In", "Se", "In", "Se", "Se", "In", "Se", "In", "Se", "Se", "In", "Se", "In", "Se", "Se", "In", "Se", "In", "Se", "Se", "In", "Se", "In", "Se", "Se", "In", "Se", "In", "Se", "Se", "In", "Se", "In", "Se", "Cd", "Cd", "Se", "Se", "Se", "Se", "Se", "Se", "P", "P", "Cd", "Cd", "Se", "Se", "Se", "Se", "Se", "Se", "P", "P", "Cd", "Cd", "Se", "Se", "Se", "Se", "Se", "Se", "P", "P", "Cd", "Cd", "Se", "Se", "Se", "Se", "Se", "Se", "P", "P", "Cd", "Cd", "Se", "Se", "Se", "Se", "Se", "Se", "P", "P", "Cd", "Cd", "Se", "Se", "Se", "Se", "Se", "Se", "P", "P", "Cd", "Cd", "Se", "Se", "Se", "Se", "Se", "Se", "P", "P"], "cell": [[17.420589, 0.0, 0.0], [8.710295, 15.086675, 0.0], [0.0, 0.0, 27.567122]], "positions": [[17.879026, 3.970178, 13.744168], [15.586843, 4.234856, 12.506324], [15.586843, 4.234856, 9.995334], [16.962153, 6.087606, 8.314898], [17.879026, 3.970178, 7.0], [14.211534, 2.382107, 13.744168], [11.91935, 2.646785, 12.506324], [11.91935, 2.646785, 9.995334], [13.294661, 4.499535, 8.314898], [14.211534, 2.382107, 7.0], [10.544041, 0.794036, 13.744168], [8.251858, 1.058714, 12.506324], [8.251858, 1.058714, 9.995334], [9.627168, 2.911464, 8.314898], [10.544041, 0.794036, 7.0], [22.004955, 9.528426, 13.744168], [19.712772, 9.793105, 12.506324], [19.712772, 9.793105, 9.995334], [21.088083, 11.645854, 8.314898], [22.004955, 9.528426, 7.0], [18.337463, 7.940355, 13.744168], [16.04528, 8.205034, 12.506324], [16.04528, 8.205034, 9.995334], [17.42059, 10.057783, 8.314898], [18.337463, 7.940355, 7.0], [14.66997, 6.352284, 13.744168], [12.377787, 6.616963, 12.506324], [12.377787, 6.616963, 9.995334], [13.753097, 8.469712, 8.314898], [14.66997, 6.352284, 7.0], [11.002478, 4.764213, 13.744168], [8.710295, 5.028892, 12.506324], [8.710295, 5.028892, 9.995334], [10.085605, 6.881641, 8.314898], [11.002478, 4.764213, 7.0], [7.334985, 3.176142, 13.744168], [5.042802, 3.440821, 12.506324], [5.042802, 3.440821, 9.995334], [6.418112, 5.29357, 8.314898], [7.334985, 3.176142, 7.0], [3.667493, 1.588071, 13.744168], [1.375309, 1.85275, 12.506324], [1.375309, 1.85275, 9.995334], [2.75062, 3.705499, 8.314898], [3.667493, 1.588071, 7.0], [0.0, 0.0, 13.744168], [15.128406, 0.264679, 12.506324], [15.128406, 0.264679, 9.995334], [16.503717, 2.117428, 8.314898], [0.0, 0.0, 7.0], [22.463392, 13.498604, 13.744168], [20.171209, 13.763282, 12.506324], [20.171209, 13.763282, 9.995334], [12.836224, 0.529357, 8.314898], [22.463392, 13.498604, 7.0], [18.795899, 11.910533, 13.744168], [16.503716, 12.175211, 12.506324], [16.503716, 12.175211, 9.995334], [17.879027, 14.027961, 8.314898], [18.795899, 11.910533, 7.0], [15.128407, 10.322462, 13.744168], [12.836224, 10.58714, 12.506324], [12.836224, 10.58714, 9.995334], [14.211534, 12.43989, 8.314898], [15.128407, 10.322462, 7.0], [11.460914, 8.734391, 13.744168], [9.168731, 8.999069, 12.506324], [9.168731, 8.999069, 9.995334], [10.544042, 10.851819, 8.314898], [11.460914, 8.734391, 7.0], [7.793422, 7.14632, 13.744168], [5.501239, 7.410998, 12.506324], [5.501239, 7.410998, 9.995334], [6.876549, 9.263748, 8.314898], [7.793422, 7.14632, 7.0], [4.125929, 5.558249, 13.744168], [19.254335, 5.822927, 12.506324], [19.254335, 5.822927, 9.995334], [20.629646, 7.675677, 8.314898], [4.125929, 5.558249, 7.0], [15.586844, 14.292639, 13.744168], [13.29466, 14.557318, 12.506324], [13.29466, 14.557318, 9.995334], [5.959676, 1.323392, 8.314898], [15.586844, 14.292639, 7.0], [11.919351, 12.704568, 13.744168], [9.627168, 12.969247, 12.506324], [9.627168, 12.969247, 9.995334], [11.002478, 14.821996, 8.314898], [11.919351, 12.704568, 7.0], [8.251858, 11.116497, 13.744168], [23.380265, 11.381176, 12.506324], [23.380265, 11.381176, 9.995334], [24.755575, 13.233925, 8.314898], [8.251858, 11.116497, 7.0], [21.463573, 10.946196, 18.734311], [17.730589, 10.227784, 18.852979], [21.790344, 8.765699, 20.567122], [19.782341, 9.420527, 17.020168], [20.656149, 5.287734, 20.567122], [4.806658, 6.699303, 17.020168], [18.648146, 5.942563, 17.020168], [18.211242, 8.00896, 20.567122], [20.219244, 7.354131, 19.923105], [20.219244, 7.354131, 17.664185], [15.241934, 13.101436, 18.734311], [11.50895, 12.383023, 18.852979], [15.568705, 10.920938, 20.567122], [13.560702, 11.575766, 17.020168], [14.43451, 7.442974, 20.567122], [16.005609, 8.854542, 17.020168], [12.426507, 8.097802, 17.020168], [11.989603, 10.164199, 20.567122], [13.997605, 9.50937, 19.923105], [13.997605, 9.50937, 17.664185], [16.486262, 6.635718, 18.734311], [12.753278, 5.917305, 18.852979], [16.813033, 4.45522, 20.567122], [14.80503, 5.110048, 17.020168], [15.678837, 0.977256, 20.567122], [17.249936, 2.388824, 17.020168], [13.670834, 1.632085, 17.020168], [13.23393, 3.698481, 20.567122], [15.241933, 3.043652, 19.923105], [15.241933, 3.043652, 17.664185], [10.264623, 8.790957, 18.734311], [6.531639, 8.072544, 18.852979], [10.591394, 6.61046, 20.567122], [8.583391, 7.265288, 17.020168], [9.457198, 3.132495, 20.567122], [11.028297, 4.544064, 17.020168], [7.449195, 3.787324, 17.020168], [7.012291, 5.85372, 20.567122], [9.020294, 5.198892, 19.923105], [9.020294, 5.198892, 17.664185], [11.50895, 2.325239, 18.734311], [7.775967, 1.606827, 18.852979], [20.546017, 15.231417, 20.567122], [9.827718, 0.79957, 17.020168], [19.411821, 11.753452, 20.567122], [20.98292, 13.165021, 17.020168], [17.403818, 12.408281, 17.020168], [16.966914, 14.474677, 20.567122], [18.974917, 13.819849, 19.923105], [18.974917, 13.819849, 17.664185], [5.287311, 4.480479, 18.734311], [18.974917, 3.762066, 18.852979], [5.614083, 2.299981, 20.567122], [3.606079, 2.954809, 17.020168], [13.190182, 13.908692, 20.567122], [6.050986, 0.233585, 17.020168], [11.182179, 14.56352, 17.020168], [2.03498, 1.543242, 20.567122], [4.042983, 0.888413, 19.923105], [4.042983, 0.888413, 17.664185], [0.31, 0.17, 18.734311], [22.707901, 14.538262, 18.852979], [9.347066, 13.076178, 20.567122], [24.759653, 13.731005, 17.020168], [8.212871, 9.598213, 20.567122], [9.78397, 11.009782, 17.020168], [6.204868, 10.253042, 17.020168], [23.188553, 12.319438, 20.567122], [7.775966, 11.664609, 19.923105], [7.775966, 11.664609, 17.664185]]}, "relaxed": {"symbols": ["Se", "In", "Se", "In", "Se", "Se", "In", "Se", "In", "Se", "Se", "In", "Se", "In", "Se", "Se", "In", "Se", "In", "Se", "Se", "In", "Se", "In", "Se", "Se", "In", "Se", "In", "Se", "Se", "In", "Se", "In", "Se", "Se", "In", "Se", "In", "Se", "Se", "In", "Se", "In", "Se", "Se", "In", "Se", "In", "Se", "Se", "In", "Se", "In", "Se", "Se", "In", "Se", "In", "Se", "Se", "In", "Se", "In", "Se", "Se", "In", "Se", "In", "Se", "Se", "In", "Se", "In", "Se", "Se", "In", "Se", "In", "Se", "Se", "In", "Se", "In", "Se", "Se", "In", "Se", "In", "Se", "Se", "In", "Se", "In", "Se", "Cd", "Cd", "Se", "Se", "Se", "Se", "Se", "Se", "P", "P", "Cd", "Cd", "Se", "Se", "Se", "Se", "Se", "Se", "P", "P", "Cd", "Cd", "Se", "Se", "Se", "Se", "Se", "Se", "P", "P", "Cd", "Cd", "Se", "Se", "Se", "Se", "Se", "Se", "P", "P", "Cd", "Cd", "Se", "Se", "Se", "Se", "Se", "Se", "P", "P", "Cd", "Cd", "Se", "Se", "Se", "Se", "Se", "Se", "P", "P", "Cd", "Cd", "Se", "Se", "Se", "Se", "Se", "Se", "P", "P"], "cell": [[17.420589, 0.0, 0.0], [8.710295, 15.086675, 0.0], [0.0, 0.0, 27.857349]], "positions": [[17.878955, 3.974966, 13.800002], [15.591787, 4.246004, 12.529364], [15.588969, 4.23892, 10.021112], [16.964616, 6.088267, 8.331726], [17.879541, 3.968989, 7.000376], [14.220065, 2.39376, 13.775532], [11.926822, 2.648978, 12.51851], [11.924928, 2.648114, 10.013295], [13.29186, 4.500444, 8.330494], [14.212576, 2.382221, 7.000062], [10.558346, 0.795804, 13.771327], [8.255172, 1.047972, 12.524436], [8.256167, 1.053937, 10.017936], [9.630061, 2.911516, 8.330065], [10.545184, 0.79263, 7.001226], [22.00125, 9.526002, 13.802034], [19.712409, 9.788296, 12.535396], [19.713696, 9.791213, 10.026202], [21.086693, 11.647332, 8.331731], [22.006596, 9.529734, 7.001806], [18.334133, 7.941545, 13.800467], [16.046881, 8.212255, 12.533705], [16.045331, 8.206754, 10.025054], [17.420672, 10.05762, 8.338476], [18.337359, 7.94248, 7.00172], [14.668431, 6.364993, 13.792251], [12.381069, 6.629596, 12.525102], [12.37895, 6.62368, 10.018368], [13.755213, 8.468811, 8.330405], [14.670579, 6.351286, 7.001217], [11.003856, 4.7701, 13.761742], [8.702744, 5.028034, 12.52771], [8.708752, 5.028505, 10.020148], [10.084461, 6.884788, 8.330903], [11.001309, 4.766606, 7.000077], [7.33204, 3.162468, 13.771531], [5.034979, 3.435084, 12.526831], [5.040343, 3.436334, 10.019582], [6.416995, 5.291894, 8.331532], [7.336649, 3.176296, 7.000313], [3.668883, 1.577609, 13.789884], [1.372606, 1.851266, 12.537681], [1.374803, 1.852201, 10.028045], [2.748303, 3.703919, 8.332252], [3.667789, 1.587584, 7.001533], [0.003068, 0.003094, 13.806648], [15.136172, 0.263924, 12.53484], [15.131496, 0.264998, 10.026055], [16.502131, 2.118802, 8.332084], [8.711172, 15.086533, 7.005452], [22.470513, 13.500127, 13.796876], [20.180895, 13.7553, 12.529526], [20.171983, 13.761898, 10.021177], [12.83986, 0.527669, 8.330757], [22.465163, 13.4988, 7.0], [18.805741, 11.906763, 13.794972], [16.510576, 12.171654, 12.533486], [16.506123, 12.174169, 10.025027], [17.877503, 14.026823, 8.32971], [18.794419, 11.908921, 7.001777], [15.127696, 10.326747, 13.795864], [12.835532, 10.593104, 12.534951], [12.836014, 10.586067, 10.02507], [14.21093, 12.43793, 8.332075], [15.129755, 10.322134, 7.00221], [11.447972, 8.740726, 13.787957], [9.162037, 9.003519, 12.527865], [9.164226, 9.002643, 10.020297], [10.543842, 10.855867, 8.332118], [11.461192, 8.736607, 7.002181], [7.779546, 7.145152, 13.776727], [5.488112, 7.410147, 12.53002], [5.494221, 7.409393, 10.021903], [6.877304, 9.26126, 8.332383], [7.792314, 7.145513, 7.000942], [4.120612, 5.547638, 13.791672], [19.249056, 5.823236, 12.534936], [19.254903, 5.825345, 10.024875], [20.629748, 7.677897, 8.330719], [4.124833, 5.558027, 7.002139], [15.596109, 14.283807, 13.794304], [13.297416, 14.550886, 12.5346], [13.296806, 14.554702, 10.024848], [5.962519, 1.325647, 8.331287], [15.585316, 14.29256, 7.001642], [11.918652, 12.704047, 13.803276], [9.62616, 12.97248, 12.539074], [9.626483, 12.97174, 10.028967], [11.004985, 14.823169, 8.333008], [11.918518, 12.705681, 7.000784], [8.244935, 11.118401, 13.792766], [23.376508, 11.377822, 12.534297], [23.378439, 11.380887, 10.024572], [24.755495, 13.231557, 8.332729], [8.251836, 11.11691, 7.001085], [21.465201, 10.945563, 19.023117], [17.732776, 10.227395, 19.135383], [21.782818, 8.756964, 20.842812], [19.78724, 9.414605, 17.308873], [3.229322, 5.303205, 20.842083], [4.805072, 6.714709, 17.325015], [18.6627, 5.947418, 17.3033], [18.222279, 8.009303, 20.836784], [20.218881, 7.357701, 20.20473], [20.21989, 7.357256, 17.946912], [15.241552, 13.104791, 19.028703], [11.50983, 12.382054, 19.137174], [15.563406, 10.910588, 20.839228], [13.56545, 11.55986, 17.304892], [14.432382, 7.455585, 20.844409], [16.000677, 8.845319, 17.312385], [12.442236, 8.093756, 17.3249], [12.005481, 10.160767, 20.839242], [14.001708, 9.508968, 20.203679], [14.002555, 9.504337, 17.946513], [16.484295, 6.633869, 19.024101], [12.75784, 5.920261, 19.152114], [16.808224, 4.444953, 20.837361], [14.809251, 5.083638, 17.304751], [15.67626, 0.986514, 20.84886], [17.2301, 2.375782, 17.313515], [13.66511, 1.623697, 17.343967], [13.251585, 3.699274, 20.848839], [15.243352, 3.039648, 20.209729], [15.237783, 3.034369, 17.954128], [10.268626, 8.790394, 19.035172], [6.531953, 8.073424, 19.14553], [10.588012, 6.602238, 20.857349], [8.610157, 7.260785, 17.3377], [9.446438, 3.144031, 20.852167], [11.022158, 4.536178, 17.357014], [7.456639, 3.813703, 17.333826], [7.024564, 5.856331, 20.848582], [9.023569, 5.202462, 20.223521], [9.025918, 5.203164, 17.974421], [11.507851, 2.324177, 19.044597], [7.771367, 1.605758, 19.151375], [11.830188, 0.127984, 20.843326], [9.811012, 0.794145, 17.346895], [19.406931, 11.759415, 20.839085], [20.955024, 13.169388, 17.301412], [17.390083, 12.422904, 17.322599], [16.979747, 14.47026, 20.852211], [18.972458, 13.815667, 20.211013], [18.963872, 13.818558, 17.956486], [5.286, 4.483626, 19.035705], [18.975142, 3.762146, 19.141037], [5.605707, 2.287442, 20.841372], [3.608507, 2.96132, 17.325513], [13.184023, 13.919323, 20.834974], [6.029296, 0.244725, 17.308349], [11.181949, 14.582925, 17.304876], [2.044018, 1.541158, 20.842947], [4.038205, 0.889766, 20.203481], [4.036035, 0.895533, 17.947667], [0.303241, 0.168086, 19.028481], [22.709802, 14.53675, 19.144327], [9.339863, 13.065508, 20.83888], [24.766764, 13.715966, 17.305337], [8.204397, 9.609511, 20.84003], [9.785561, 11.010574, 17.317657], [6.216238, 10.262331, 17.30072], [23.201114, 12.319861, 20.83496], [7.777355, 11.664005, 20.200886], [7.780031, 11.662596, 17.942638]]}}, "notes_on_the_results": {"warnings": ["One barrier is too near zero for this method to settle the type of alignment."]}, "run_times": ["r²SCAN+rVV10 relaxation of a free sheet in VASP, on 8×8 k-points (5 atoms): 721 s on 16 vCPUs (AMD EPYC).", "r²SCAN and HSE06 bands of a free sheet in VASP, on 12×12 k-points (5 atoms): 525 s on 16 vCPUs (Intel Xeon).", "r²SCAN bands of a free sheet with spin–orbit coupling in VASP, on 24×24 k-points (5 atoms): 746 s on 16 vCPUs (AMD EPYC).", "r²SCAN+rVV10 relaxation of a free sheet in VASP, on 5×5 k-points (10 atoms): 875 s on 16 vCPUs (AMD EPYC).", "r²SCAN and HSE06 bands of a free sheet in VASP, on 6×6 k-points (10 atoms): 151 s on 60 vCPUs (AMD EPYC).", "r²SCAN bands of a free sheet with spin–orbit coupling in VASP, on 6×6 k-points (10 atoms): 87 s on 60 vCPUs (AMD EPYC).", "r²SCAN+rVV10 search for the stack's spacing in VASP, on 2×2 k-points (165 atoms): 10,988 s on 60 vCPUs (AMD EPYC).", "r²SCAN+rVV10 relaxation of the stack in VASP, on 2×2 k-points, 3 runs (165 atoms): 8,804 to 12,131 s each on 60 vCPUs (AMD EPYC).", "r²SCAN+rVV10 energy and dipole of the stack in VASP, on 2×2 k-points (165 atoms): 6,410 s on 60 vCPUs (AMD EPYC).", "r²SCAN+rVV10 energy and dipole of the stack's lower sheet in VASP, on 2×2 k-points (95 atoms): 3,200 s on 60 vCPUs (AMD EPYC).", "r²SCAN+rVV10 energy and dipole of the stack's upper sheet in VASP, on 2×2 k-points (70 atoms): 2,028 s on 60 vCPUs (AMD EPYC)."]}